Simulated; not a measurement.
{"formula": "LaBiO4", "space_group": "C2/c", "property": "point defect", "of": {"defect": "F on O's site", "site": ["O", "8f", 0.159, 0.2882, 0.6624]}, "method": {"name": "HSE06 supercell at one k-point, with the atoms held where r²SCAN left them after a search in PBEsol, and corrected for its size", "program": "VASP 6.6.1, with our DFT code for the band gap and the permittivities, and pydefect 0.10.1 for the correction", "known_error": "Twenty donors' levels were 0.13 eV from measured ones on average, but the eight deeper than 0.1 eV were 0.3 off and the worst 1.2."}, "notes": ["Charges from +1 to −1 were calculated, in a supercell of 60 atoms whose images lie 10.5 Å apart. There, at one mean-value k-point, away from Γ, VASP relaxed twelve defect structures with PBEsol, and then, with r²SCAN, the best at each charge that the defect held. A relaxation stops, often at its first step in the second functional, once it is predicted to gain under 4 meV more in the first or 8 meV in the second, and that gain is counted. One that runs out of steps may have up to 50 meV left. The size correction (after Kumagai and Oba) uses a static permittivity of 14 to 22 by axis. Of two sites it is on the one that is lowest at a charge of +1, by 0.30 eV in PBEsol. Its other charges were started only there, and on another site its levels may differ.", "Only the nearest neighbours are listed, so longer bonds may be left out.", "In such a compound of Bi, HSE06's gap may be too wide as well as too narrow, and the levels' depths err with it.", "The remaining notes are on the crystal's structure and ground state.", "The gap in r²SCAN is typically 20 to 30% too narrow, by our tests."], "caution": "Some of these results are doubtful; see the notes after them.", "values": {"host_band_gap_eV": 2.45, "stable_charges": null, "transition_levels": [{"charges": "+1/-1", "above_valence_band_eV": null, "below_conduction_band_eV": null}]}, "structure": {"cell": {"a": 7.433, "b": 11.575, "c": 5.333, "beta": 128.98}, "sites": [["La", "4e", 0, 0.139, 0.25], ["Bi", "4e", 0, 0.5952, 0.25], ["O", "8f", 0.159, 0.2882, 0.6624], ["O", "8f", 0.2306, 0.4706, 0.2215]], "relaxed_in": "r²SCAN", "starting_structure": "a calculated one from the Open Quantum Materials Database"}, "ground_state": {"method": "r²SCAN", "program": "our DFT code", "energy_above_hull_meV_per_atom": 18, "magnetic_order": "none"}, "notes_on_the_results": {"notes": ["VASP then ran HSE06 on two of the defect's structures and on the perfect cell, with the atoms held. Those are the states that were stable in r²SCAN or might become so, and the hybrid hasn't tested any other charge. The valence-band top is the perfect cell's highest level, moved by r²SCAN's step from its k-point to the true top, and the gap of 2.5 eV is HSE06's by our DFT code. These values leave out spin–orbit coupling, which widens the ground state's gap by 0.03 eV.", "As the Fermi level rises through the gap, the defect's charge seems to go from +1 to −1. (+1/−1) isn't settled: at a charge of 0, the search for a trapped electron found only one that has at most a quarter of its orbital on any one atom, and whose depth this method can't give. Such a carrier can still be a small polaron that one atom shares with its neighbours. By r²SCAN or r²SCAN+rVV10, with the self-interaction taken out, most that we examined had over two thirds of their orbital on seven atoms. Whatever that state's energy, the charges +1 and −1 cross 1.94 eV above the valence-band top and 0.51 eV below the conduction-band bottom, so the donor level is at least that deep. The charge of −1 may not be stable at all, since the state at a charge of 0 may lie lower.", "Counting from the valence-band top, the study from r²SCAN's energies, in the same gap, has (+1/−1) unsettled at 1.98 eV.", "At a charge of +1, it has 1 Bi at 2.21 Å and 2 La at 2.52 Å, where O had 1 Bi at 2.03 Å and 2 La at 2.43 Å. At a charge of −1, it has 2 La at 2.39 Å, 1 Bi at 2.39 Å and 3 O at 2.72 to 2.86 Å, where O had 1 Bi at 2.03 Å, 2 La at 2.43 Å and 1 O at 3.04 Å, and lies 0.3 Å off the site.", "The remaining notes are on the crystal's structure and ground state.", "The crystal lies 18 meV per atom above another structure of this formula, one from our own calculations in space group P2_1/c."]}, "run_times": {"this_property": ["Our DFT code, r²SCAN single point (12 atoms, 48 k-points): 10 s on 4 vCPUs (AMD EPYC).", "Our DFT code, HSE06 single point with band energies (12 atoms, 90 k-points, bands at 1 k-point): 98 s on 16 vCPUs (AMD EPYC).", "Our DFT code, r²SCAN single point with band energies (12 atoms, 128 k-points, bands at 4 k-points): 13 s on 4 vCPUs (AMD EPYC).", "Our DFT code, r²SCAN DFPT Γ-point phonons, permittivity and Born charges with their ground state (12 atoms, 90 k-points, further k-points of its own for the field's response): 91 s on 16 vCPUs (AMD EPYC).", "pydefect, finite-size charge corrections, 16 runs: 2 to 5 s each on 4 vCPUs, summing to 42 s.", "Its runs, timed or not, include those on the perfect crystal, and the semilocal search for the defect's structures."]}}